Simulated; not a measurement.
{"defect": "a vacancy of O", "passivant": "NH", "place": "1.8 Å into the amorphous SiO₂ from interface 1, monolayer MoS₂ under amorphous SiO₂", "stack": "amorphous SiO₂ on monolayer MoS₂", "series": ["the passivants of one O vacancy (at O149, a vacancy of O) in a stack of amorphous SiO₂ on monolayer MoS₂, by the passivant"], "model": "The clean cell has 183 atoms and is 12.7 × 11.0 Å in the plane. It repeats 6 Å of monolayer MoS₂ and 16 Å of amorphous SiO₂, with no vacuum. The periodic stack alternates unstrained monolayer MoS₂ with amorphous SiO₂, whose outermost O atoms are 14 Å apart, across van der Waals gaps. The oxide's faces have 2.9 hydroxyl groups per nm². The oxide was melted and quenched alone, between flat walls, on the learned potential NEP89, and then annealed on the learned potential PET-MAD, while a restraint kept the film from polarising along the normal. This one was chosen from 8 that r²SCAN+rVV10 relaxed, by their energies, gaps, built-in fields and odd coordinations. r²SCAN+rVV10 aged it by keeping whichever of 84 local disturbances lowered it, and relaxed its atoms and its period. It is one model of many possible local structures.", "method": "Plane-wave PAW DFT in our DFT code, with waves that fade out about a cutoff of 510 eV and end at 561, the one k-point (¼, ¼, ¼) and 0.01 eV of Gaussian smearing. The meta-GGA r²SCAN and the screened hybrid HSE06 each relaxed all the atoms, at a fixed lattice. In this stack r²SCAN has rVV10 and HSE06 has D3(BJ), and the others have no dispersion. In the model that corrects for periodic images, the sheet has its bulk crystal's permittivities over one layer's spacing, and a further 0.6 Å of vacuum, with smoothed edges, parts it from the insulator on each side. That width was fitted to the far atoms' potentials in 58 charged states of such stacks with glasses, and in five with h-BN. The learned potential PET-MAD, which knows no charge, relaxed 48 starts of the bare defect and 78 with the passivant, and proposed their forms. Rough neutral single points, and then the relaxed states' orbitals, suggested which charges could be stable with the Fermi level between about -1.6 and 3.7 eV on HSE06's scale below. No charge past ±4 was tried, nor past ±2 in a cell that differs from the clean one only by an O atom or an added H. r²SCAN relaxed the likeliest forms, and any that were built by rule, with the charge +2, +1 or 0 when bare and +2, +1 or 0 with the passivant. In each charge that the bare defect or the passivated one held, it also relaxed any new form among the lowest two that another learned potential found from those forms and 32 or more distortions. For the bare and the passivated defect that search had two rounds, whose starts and forms are counted together, repeats included. The second had more and other distortions, and handed up to twice as many forms to r²SCAN. HSE06 relaxed the lowest of them, and further starts. Each charge's lowest state was then solved again with a free spin and a search for lower electronic states. A charge counts only if it stays at the defect, and its periodic images are removed by this study's own solution of Komsa and Pasquarello's model for layered dielectrics. The single points are only of the charges that HSE06 holds. So small a cell can't show a shallow level. A layer's band edges are calculated apart, in the same functional on a k-mesh, and lined up by the potential at its inner atoms. They are the bulk material's, and lack a thin layer's confinement, though a monolayer's are those of the lone sheet. A crystal's have r²SCAN's shift from spin–orbit coupling, which nothing else has, and a glass's lie in the tails of its bands. No energy has vibrations or temperature.", "known_errors": "Against 10 measured activation energies of H₂'s reaction with dangling bonds and of the H's loss, with zero-point terms, HSE06 was 0.35 eV off on average (16% of their size). That missed our marks, but beat predicting no change between like cases. The others' mean misses were: HISS 0.36 eV (17%), r²SCAN 0.39 eV (18%). At the Si and Ge of a channel, its barriers counted from H₂ in the gas were on average 0.33 eV too low (21%), and its energies to free an H atom 0.48 eV too high (18%). Some of the measured barriers count from H₂ dissolved in the oxide, which could move that first error by 0.1 eV (6%) either way. Those are all in Si, SiGe, SiC or SiO₂, and no other material's, passivant's or step's energy was checked. r²SCAN's anharmonic X–H stretches were on average 2.6% from 12 measured ones, some of them on free surfaces. That failed our check, as it did no better between like cases than predicting no change. Against 10 measured levels of dangling bonds at Si and SiC under SiO₂, HSE06 was 0.58 eV off on average (28% of the gap). That failed our check, as it did no better between like cases than predicting no change. On Si its +1/0 levels were on average 0.31 eV too low (28%), and its 0/−1 levels 0.13 eV too high (12%). On SiC those of a C adatom over a second-layer C, which may not be the measured centre, were 2.01 eV too high (62%). Against 46 measured levels of main-group defects in bulk crystals, placed in the middle of such stacks' channels, HSE06 gave a value for 43, and was 0.13 eV off on average (7% of the gap). That missed our marks, but beat predicting no change between like cases. Against 24 measured levels of transition metals placed likewise, HSE06 was 0.18 eV off on average (13% of the gap). That passed our check. Against 9 measured levels in insulators, which are less surely assigned, HSE06 gave a value for 7, and was 0.54 eV off on average (8% of the insulator's calculated gap), mostly too low. That missed our marks, but beat predicting no change between like cases. Against 36 measured valence offsets at insulators, HSE06 was 0.73 eV off on average (36% of their size), mostly too low. That missed our marks, but beat predicting no change between like cases. HSE06's isotropic hyperfine couplings were a median of 22% from 9 measured ones. That missed our marks, but beat predicting no change between like cases. This stack's HSE06 barrier for holes from MoS₂ into amorphous SiO₂, as a mean over its interfaces, is 1.17 eV (30%) under one laboratory's measurement. A 4×4 k-mesh moved r²SCAN's formation energies of seven defects by up to 0.03 eV (about 1%) in a stack on Si that is 12 Å wide, and a Si vacancy's by 0.18 eV (about 5%) in one of 11 Å. The search for forms had one round unless the method says two, and it can miss a lower one, above all in a glass. After one round, a harder search put some charge over 0.1 eV lower in r²SCAN in 18 of 70 random defects, by 0.55 eV on average (19% of those formation energies) and up to 1.3. After two, a third round did so in 8 of 50 others, by 0.47 eV on average (23% of those formation energies) and up to 1.0. A state with fewer than two unpaired electrons had our DFT code's light search for lower electronic states, and its standard one lowered none of 180 such states. In 139 defects, VASP's r²SCAN levels on the same structures differed by 0.02 eV on average (0.8% of the first layer's HSE06 gap). In 73 cases drawn at random, a wider search from another seed found a passivated form over 0.1 eV lower in r²SCAN for 21, by up to 3.44 eV (74% of its binding energy). In 69 cases, VASP's r²SCAN binding energy on the same structures differed by 0.03 eV on average (0.5%).", "notes": ["Bare: In HSE06's charge +2 and +1 the whole sheet has slid along the film, as only so small a cell allows. That is in its energy.", "Bare: The defect may have further levels in its own layer's wider gap, since a charge whose orbital lies in the bands of monolayer MoS₂ can't be kept on it here.", "Bare: At a level outside the gap of monolayer MoS₂, one of the two charges would in time give its carrier to those bands. It stays at the defect here, since this thin cell's gap is wider or its own atoms hold it.", "With the passivant: Other charges were tried only in r²SCAN, which gave none that HSE06 took up. This cell can't show a shallow level.", "With the passivant: The defect may have further levels in its own layer's wider gap, since a charge whose orbital lies in the bands of monolayer MoS₂ can't be kept on it here.", "Bare: In HSE06's charge +2 and +1 the atoms that have moved or rebonded reach nearly or right across the cell, so that form may need its own periodic images. "], "conventions": "Edges, levels and orbitals count from each functional's own valence edge of monolayer MoS₂, where that layer comes nearest to the bare defect. A built-in field makes that edge vary with depth, which moves any energy that changes the charge. A binding energy is what it takes to remove the passivant, and a reaction energy is negative where passivation gives energy off. An energy at an edge or at mid-gap has the Fermi level there in monolayer MoS₂, and each defect in its lowest held charge. Atoms keep their numbers in the clean stack, added ones follow those, and z runs across the layers. Each near atom is at its periodic image nearest the defect, so a bond may cross the cell's edge. An IAO charge is an atom's charge in our DFT code's intrinsic atomic orbitals.", "band_edges_eV": {"HSE06": {"monolayer MoS₂": {"valence": 0.0, "conduction": 2.12}, "amorphous SiO₂": {"valence": -2.71, "conduction": 4.76}}, "HISS": {"monolayer MoS₂": {"valence": 0.0, "conduction": 2.14}, "amorphous SiO₂": {"valence": -3.34, "conduction": 5.21}}, "TASK": {"monolayer MoS₂": {"valence": 0.0, "conduction": 1.76}, "amorphous SiO₂": {"valence": -2.32, "conduction": 6.17}}, "r²SCAN": {"monolayer MoS₂": {"valence": 0.0, "conduction": 1.73}, "amorphous SiO₂": {"valence": -2.07, "conduction": 4.17}}}, "binding_energy_eV": {"against a free NH radical": {"with both in charge 0": {"HSE06": 6.96, "HISS": 6.87, "r²SCAN": 6.97}, "at the valence edge": {"HSE06": 5.92, "HISS": 6.13, "r²SCAN": 6.49}, "at mid-gap": {"HSE06": 6.96, "HISS": 6.87, "r²SCAN": 6.97}, "at the conduction edge": {"HSE06": 6.96, "HISS": 6.87, "r²SCAN": 6.97}}}, "reaction_energy_at_mid-gap_eV": {"exchanging atoms with N₂ molecules and H₂ molecules": {"HSE06": -3.49, "HISS": -3.57, "r²SCAN": -3.51}, "from NH₃, giving off H₂": {"HSE06": -2.37, "HISS": -2.34, "r²SCAN": -2.51}}, "effect on the gap of monolayer MoS₂": {"bare, it has a deep level in the gap; with the passivant, it is neutral across the gap": ["HSE06", "HISS", "r²SCAN"]}, "lowest_held_charges_as_the_Fermi_level_rises_through_that_gap": {"bare": {"HSE06": ["+2", "0"], "HISS": ["+2", "0"], "TASK": ["0"], "r²SCAN": ["+2", "0"]}, "passivated": {"HSE06": ["0"], "HISS": ["0"], "r²SCAN": ["0"]}}, "charge_transition_levels_eV": {"bare": {"+2/+1, which are never the lowest together in HSE06": {"TASK": 0.14}, "+2/0": {"HSE06": 0.52, "HISS": 0.37, "TASK": -0.46, "r²SCAN": 0.24}, "+1/0, which are never the lowest together in HSE06": {"HSE06": -0.38, "HISS": -0.43, "TASK": -1.06, "r²SCAN": -0.51}}, "passivated": "No deep level was found."}, "agreement_of_the_functionals": {"spread_of_the_binding_energy_at_mid-gap": "0.10 eV, or 1% of HSE06's binding energy", "all_give_the_reaction_with_the_elements_one_sign": true, "all_give_one_effect_on_the_gap": true}, "bare_at_mid-gap_in_HSE06": [{"charge": "0", "net_spin_moment_mu_B": 0, "atoms": [{"atom": "Si71", "bonds_angstrom": {"O106": 1.618, "O136": 1.647, "O141": 1.662, "Si75": 2.351}, "bond_angles_degrees": [88.2, 101.2, 107.3, 107.8, 109.9, 138.2], "iao_charge": 1.36, "iao_charge_in_the_clean_stack": 1.83}, {"atom": "Si75", "bonds_angstrom": {"O163": 1.615, "O124": 1.634, "O98": 1.657, "Si71": 2.351}, "bond_angles_degrees": [86.6, 104.9, 109.0, 110.0, 112.7, 129.0], "iao_charge": 1.38, "iao_charge_in_the_clean_stack": 1.81}], "distances_across_the_defect_angstrom": {"Si71–Si75": 2.35}, "new_bonds_angstrom": {"Si71–Si75": 2.35}, "largest_move_of_a_host_atom_angstrom": {"within 5 Å": 0.74, "beyond": 0.21}, "localised_orbitals": [{"eV": -1.65, "spin": "both", "filling": 1.0, "share_on_the_near_atoms": 0.7, "largest_shares": {"Si71": 0.17, "Si75": 0.17, "O141": 0.08, "O136": 0.07}}], "included_correction_for_periodic_images_eV": 0.0}], "passivated_in_HSE06": [{"charge": "0", "net_spin_moment_mu_B": 0, "atoms": [{"atom": "N184", "bonds_angstrom": {"H185": 1.008, "Si71": 1.702, "Si75": 1.714}, "bond_angles_degrees": [115.9, 121.2, 122.5], "iao_charge": -1.09}, {"atom": "H185", "bonds_angstrom": {"N184": 1.008}, "iao_charge": 0.32}], "new_bonds_angstrom": {"Si71–N184": 1.7, "Si75–N184": 1.71, "N184–H185": 1.01}, "largest_move_of_a_host_atom_angstrom": {"within 5 Å": 0.34, "beyond": 0.06}, "localised_orbitals": [{"eV": -1.65, "spin": "both", "filling": 1.0, "share_on_the_near_atoms": 0.87, "largest_shares": {"N184": 0.53}}], "included_correction_for_periodic_images_eV": 0.0, "near_atoms_angstrom": {"H185": [0.22, 0.08, -0.45], "N184": [-0.22, -0.08, 0.45], "Si71": [0.71, -0.43, 1.83], "Si75": [-1.92, -0.17, 0.65], "O106": [2.28, -0.6, 1.52], "O124": [-2.63, 1.25, 0.33], "O163": [-2.72, -1.27, -0.22], "O141": [0.11, -1.84, 2.43], "O136": [0.45, 0.71, 2.98], "O98": [-2.08, -0.49, 2.25], "S10": [1.56, 0.05, -2.77], "S4": [-1.62, 0.05, -2.78], "H178": [-2.71, -2.2, 0.02], "O156": [-1.54, 2.4, 2.39], "Si53": [-1.37, -1.67, 3.09], "S2": [-0.04, -2.69, -2.76], "S13": [-0.04, 2.79, -2.76], "Si60": [-2.71, 2.54, 1.29], "Si56": [-0.26, 2.11, 3.33]}}], "hydrogen's_vibrations_in_r²SCAN": {"charge": "0", "stretches_with_only_that_bond's_atoms_moving_per_cm": [{"bond": "N184–H185", "length_angstrom": 1.01, "with_H": {"harmonic": 3565, "anharmonic_fundamental": 3411}, "with_D": {"harmonic": 2605, "anharmonic_fundamental": 2523}}]}, "charges_tried_and_not_held_with_the_passivant": {"r²SCAN": {"+2": "a hole lay in the stack's own filled states, wholly or in part", "+1": "a hole lay in the stack's own filled states, wholly or in part"}}, "run_times": ["r²SCAN relaxation in our DFT code, 20 runs (182 to 183 atoms): 63 to 1,428 s each on 16 vCPUs (AMD EPYC, AMD EPYC 9755, AMD EPYC 9R45, Intel Xeon).", "search of the defect's forms with the learned potential PET-MAD, 4 runs (182 to 184 atoms): 230 to 413 s each on 16 vCPUs (AMD EPYC, Intel Xeon).", "r²SCAN single point with a search for lower states in our DFT code, 4 runs (182 to 183 atoms): 199 to 427 s each on 16 vCPUs (AMD EPYC, Intel Xeon).", "r²SCAN rough single points on the proposed forms in our DFT code, 11 runs (182 to 184 atoms): 19 to 205 s each on 16 vCPUs (AMD EPYC, AMD EPYC 9755, Intel Xeon, Intel Xeon 6975P-C).", "relaxations with a learned potential, and not DFT, 8 runs (182 to 184 atoms): 8 to 17 s each on one shared H100.", "HSE06 relaxation in our DFT code, 4 runs (182 to 183 atoms): 453 to 2,101 s each on 16 vCPUs (AMD EPYC, AMD EPYC 9755, Intel Xeon).", "HSE06 single point with a search for lower states in our DFT code, 4 runs (182 to 183 atoms): 909 to 1,366 s each on 16 vCPUs (AMD EPYC, Intel Xeon).", "HISS single point with a search for lower states in our DFT code, 4 runs (182 to 183 atoms): 1,029 to 2,107 s each on 16 vCPUs (AMD EPYC, Intel Xeon).", "TASK single point with a search for lower states in our DFT code, 4 runs (182 to 183 atoms): 193 to 707 s each on 16 vCPUs (AMD EPYC, Intel Xeon).", "r²SCAN relaxation in our DFT code, 9 runs (184 atoms): 12 to 30 s each on one H100.", "r²SCAN single point with a search for lower states in our DFT code (184 atoms): 18 s on one H100.", "HSE06 relaxation in our DFT code (184 atoms): 21 s on one H100.", "HSE06 single point with a search for lower states in our DFT code (184 atoms): 38 s on one H100.", "HISS single point with a search for lower states in our DFT code (184 atoms): 58 s on one H100.", "r²SCAN displacements of hydrogen in our DFT code (184 atoms): 289 s on 16 vCPUs (AMD EPYC 9755)."]}